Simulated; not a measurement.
{"formula": "UIr2Si2", "space_group": "I4/mmm", "property": "orbital make-up of the electronic states", "method": {"name": "r²SCAN, with Löwdin's projections of the states", "program": "our DFT code", "known_error": "In our tests on 61 crystals, our DFT code and VASP agreed within 0.05 eV on a centre and 1 point on a share nine times in ten, but another choice of orbitals often changes a share by 10 to 60% of itself, and typically moves a centre by 0.1 eV, or by 0.3 for an early metal's d and 0.7 for a metal's p."}, "notes": ["Our DFT code projects the states on free atoms' orbitals, made orthogonal by Löwdin's method, and our own script averages over energy, so counts and shares are approximate.", "A shell's centre is the mean energy of the middle 80% of its filled states, over all its element's atoms, and its marks are the means around their 10% and 90% points. Its count includes its share of the bonds, so a formally empty shell has one too.", "Energies are from the Fermi level, and states are counted down to −12 eV, or −17 for U 6d and Si 3p. A shell may have gaps between its marks, so its centre is a mean and needn't be a level. Weight in a distant band can pull a mark far out, and the centre too.", "In reality the 5f states of U are much changed by spin–orbit coupling and by correlation, which are left out, so their figures are only a rough guide.", "Densities of states are of both spins, and are converged to about 5%, except beside narrow peaks and in dips. Those at the Fermi level are averaged over about 0.1 eV, so beside a steep edge they take in its tail.", "The rest of the states lies in shells that aren't named, such as most elements' outer s, or in no orbital, as between the atoms. Most metals' empty p shells aren't projected on, so their neighbours' counts and shares take in part of that weight.", "The d shell of U is wide enough to take in part of the neighbours' states, so its weight in the filled states and at the Fermi level can be too high.", "These states are calculated without spin–orbit coupling, which would split Ir 5d.", "The remaining notes are on the crystal's structure and ground state.", "A partly filled 5f shell has several states in r²SCAN, and a calculation can end in one that is up to 0.1 eV per atom above the lowest, with another gap and another ranking of the magnetic orders. In our tests, r²SCAN's volumes for metals with moments on uranium ran from 4% too small to 7% too large.", "DFT can miss strong correlation in the 5f bands of uranium, so the real states at the Fermi level may be quite different.", "r²SCAN can give a metal moments that are too large, or that the real one lacks, and can choose the wrong order."], "caution": "The crystal's structure or ground state is in some doubt; see the notes after the results.", "values": {"filled_shells": {"U 6d": {"electrons_per_atom": 2.8, "centre_eV": -3.71, "lower_mark_eV": -9.2, "upper_mark_eV": -0.7}, "U 5f": {"electrons_per_atom": 2.9, "centre_eV": -0.98, "lower_mark_eV": -3.2, "upper_mark_eV": -0.4}, "Ir 5d": {"electrons_per_atom": 8.0, "centre_eV": -4.03, "lower_mark_eV": -6.7, "upper_mark_eV": -1.9}, "Si 3p": {"electrons_per_atom": 2.7, "centre_eV": -4.74, "lower_mark_eV": -7.7, "upper_mark_eV": -1.6}}, "states_at_the_fermi_level_per_eV_per_atom": 0.38, "mean_states_per_eV_per_atom_in_ranges_from_the_fermi_level": {"−1.5 to 0 eV": 0.63, "−0.3 to 0 eV": 0.3, "0 to 0.3 eV": 0.44, "0 to 1.5 eV": 1.18}, "shares_at_the_fermi_level_percent": {"U 5f": 38, "Ir 5d": 24, "U 6d": 21, "Si 3p": 11, "the rest": 6}, "states_at_the_fermi_level_per_eV_per_atom_of_its_element": {"U 6d": 0.39, "U 5f": 0.72, "Ir 5d": 0.23, "Si 3p": 0.1}}, "structure": {"cell": {"a": 4.065, "c": 9.998}, "sites": [["U", "2a", 0, 0, 0], ["Ir", "4d", 0, 0.5, 0.25], ["Si", "4e", 0, 0, 0.3803]], "relaxed_in": "r²SCAN", "starting_structure": "a calculated one from the Materials Project"}, "ground_state": {"method": "r²SCAN", "program": "our DFT code", "energy_above_hull_meV_per_atom": 0, "magnetic_order": "antiferromagnetic"}, "notes_on_the_results": {"notes": ["Within 1.5 eV of the Fermi level the density of states, per eV and atom and averaged over about 0.1 eV, is highest (2.18) at +1.05 eV. Within 1.5 eV of the Fermi level it is lowest (0.24) at −0.25 eV.", "The remaining notes are on the crystal's structure and ground state.", "The ground state's moments on uranium are the spins alone, without the orbital moments that spin–orbit coupling brings. The real moments on uranium, and their order, may be quite different, and in many such metals they vanish."]}, "run_times": {"this_property": ["Our DFT code, r²SCAN single point with density of states (10 atoms, 324 k-points, 1,792-point k-mesh for the density of states, spin-polarised): 35 s on 16 vCPUs (AMD EPYC)."]}}